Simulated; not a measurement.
{"formula": "Mg4IrPd3", "space_group": "P4/mmm", "property": "Mössbauer parameters", "of": {"nucleus": "193Ir"}, "method": {"name": "r²SCAN", "program": "dft", "known_error": "These runs use's own PAW data, which differ from the ground state's."}, "notes": ["Spin–orbit coupling is left out, which can move the gradients at and beside Ir. In our tests it moved some heavy elements' by next to nothing, and Bi's in Bi₂Se₃ by over half."], "caution": "Some of these results are doubtful; see the notes after them.", "structure": {"cell": {"a": 4.432, "c": 6.246}, "sites": [["Mg", "4i", 0, 0.5, 0.2449], ["Ir", "1a", 0, 0, 0], ["Pd", "1b", 0, 0, 0.5], ["Pd", "1c", 0.5, 0.5, 0], ["Pd", "1d", 0.5, 0.5, 0.5]], "relaxed_in": "r²SCAN", "starting_structure": "a guess, made by putting other elements into another crystal's structure, and relaxing or resizing it with learned potentials"}, "values": {"sites": {"Ir": {"isomer_shift_mm_per_s": -0.33, "quadrupole_splitting_mm_per_s": -0.12}}}, "ground_state": {"method": "r²SCAN", "program": "dft", "energy_above_hull_meV_per_atom": 0, "magnetic_order": "none"}, "notes_on_the_results": {"notes": ["The parameters are for atoms at rest. Velocities are for the γ ray of 73 keV. The splitting has the sign of eQVzz, for the ground level's tabulated quadrupole moment Q of +751 mb (Stone, IAEA, INDC(NDS)-0833, 2021).", "At Ir, a coarser mesh of k-points changes the quadrupole splitting by 0.08 mm/s.", "So its gradient, in 10²¹ V/m², isn't given as a value: Vzz = −0.75 along c and η = 0.", "By Löwdin's projections in the DFT code, Ir's d orbitals hold 8.72 electrons, and dxy + dx²−y² − (dxz + dyz)/2 − dz² is +0.03, with z along the axis of Vzz. These counts move charge from anions to cations, so they compare only between sites with like neighbours, and to about 0.03 electron. A positive imbalance makes Vzz more positive, but uneven p orbitals, which aren't counted, often outweigh it.", "The isomer shift is against Ir metal, from the density at the nucleus by a straight line that is fitted to the measured shifts of 7 sites. So few sites make the known error itself unsure, and five of them are complex ions, which we calculated in salts of our own choice.", "The remaining notes are on the crystal's structure and ground state.", "Learned potentials relaxed some other structures of this formula and put them higher, and DFT didn't calculate them, so one may still be lower."]}, "run_times": {"this_property": ["r²SCAN single point with electric field gradients (8 atoms, 3,042 k-points): 34 s on 4 vCPUs (Intel Xeon).", "r²SCAN single point with electric field gradients on a coarser k-mesh as a check (8 atoms, 1,400 k-points): 33 s on 4 vCPUs (Intel Xeon).", "r²SCAN single point (8 atoms, 720 k-points): 19 s on 4 vCPUs (AMD EPYC).", "Together these used 5.7 vCPU-minutes."]}}